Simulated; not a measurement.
{"step": "Si2H6* → SiH3SiH2* + H*", "covered_by": "CO*, 4 in the cell, or 3.0 a nm²", "face": "Mo₃Si(110)", "about": "Part of a network of reactions for the thermal atomic layer deposition of Mo3Si on itself. The slab was cut from the crystal at rev-vdW-DF2's lattice (a = 4.891 Å), and is 6.7 Å thick, with its lowest 44% of atoms held and Si outermost. In rev-vdW-DF2 it had the lowest surface energy of 15 endings of 5 low-index faces that aren't polar, each in its smallest cell, at chemical potentials midway between those of the film's equilibria with its two neighbouring solids. In rev-vdW-DF2's tests of this slab with Cl, CO and an adatom, a finer k-mesh than the energies' moved an energy of adsorption by up to 0.008 eV (0.5%), a wider cell (where the site was the same) by 0.005 eV (0.3%), and more held layers by 0.05 eV (3.1%), where the percentages are of those energies' mean size.", "method": "Plane-wave PAW DFT in our DFT code. rev-vdW-DF2 made the structures and vibrations, from starts that learned potentials proposed, and r²SCAN+rVV10, optB88-vdW and RPBE are single points on those structures. optB88-vdW is close kin to rev-vdW-DF2, so their agreement shows little. RPBE has no dispersion, so it binds large fragments too weakly, to the slab and to each other. A star marks what is adsorbed. Energies are electronic, with no zero-point energy unless they say so. PET-MAD ran with D3 dispersion. The slab is Mo48Si24, with its lowest 32 atoms held, in a cell of 1.35 nm² by 25 Å, with a dipole correction. Its k-mesh is 2×2 shifted for structures and 3×3 shifted for energies, which are extrapolated from a Gaussian smearing of 0.2 eV. Each energy had a search for lower electronic states. rev-vdW-DF2's also tested for a magnet, and the other methods have spin only where it found one. In a bond or a structure the slab's atoms are marked (s) and the layer's (l), and z is from the slab's highest atom under the layer alone. Atoms count as bonded within 1.22 times the sum of their covalent radii plus 0.1 Å, and hollows of different stacking aren't told apart. Wavenumbers are with the slab held still, so by the reduced mass the stretch of a bond to one of its atoms is too low, by up to about half where that atom is much the lighter. The layer is held still too, so the stretch of a heavy atom's bond to one of its light atoms can be several times too low. The layer's copies are spectators, and whatever the equation names is added to them. Every structure has that same count, which stay whole on the slab but are arranged anew, and its energy is taken against the layer alone, as its own search arranged it, which needn't be the lowest way. What is added can squeeze the spectators into the rest of a small cell, which can cost more than on a wide face at this coverage. Only a metal atom that is added, bare or in a complex, may bond to spectators, and not if one of its ligands is their like. Any other bond to one counts as another species, and so as another step. Whether such a layer would form, or last at a process's temperature, isn't tested here. Each reactant and product is at its lowest found, in a cell of its own with the whole layer. But Si2H6* was sought by landing the free molecule, so a lower form may lie behind a barrier. A path may pass through such a form, and the values still count from the given one.", "the_layer_alone_in_rev-vdW-DF2": {"copies_by_their_bonds": {"C to 1 Mo": 4}}, "search": "The learned potential PET-MAD began 18 scans and 40 guesses with the bonds half made, tried tops in 80 further arrangements of the spectators, and refined the lowest. DFT tried 2 of its lowest paths, and a lower one may exist. Moves between sites, of the spectators too, are taken to be faster than the step.", "known_errors": ["Against 15 barriers of small molecules on Ru, Rh, Ir and NiAl, derived from measurements (three are those of functionals that match molecular beams, one of them RPBE), the mean absolute error was 0.41 eV (46% of the mean size) in rev-vdW-DF2, 0.50 (55%) in r²SCAN+rVV10, 0.35 (39%) in optB88-vdW and 0.16 (18%) in RPBE. On average rev-vdW-DF2 put the 7 from the gas 0.56 eV (77%) too low, the 5 splittings on the surface 0.29 eV (31%) too low and the 3 recombinations 0.28 eV (22%) too high. In rev-vdW-DF2, 29 differences between them of over 0.2 eV (0.87 on average) were 58% off, and 86% had the right sign. So rev-vdW-DF2 missed our pass mark (0.2 eV and 25%, with differences under 50% off and 85% right in sign). RPBE met it. Trends between faces are barely tested. No measured case had a halogen, a precursor or a large ligand, or was on Mo or a silicide.", "That check is of clean faces. Among spectators only two values were checked, water's binding among O on Ru and CO's barrier to burning among O on Rh (with 0.44 of a layer, against the measured 0.5), and the mean absolute error was 0.18 eV (20% of the mean size) in rev-vdW-DF2, 0.33 (37%) in r²SCAN+rVV10, 0.18 (21%) in optB88-vdW and 0.27 (30%) in RPBE. These are too few for a pass.", "A lower arrangement may exist. A fragment that is no step's reactant has seldom had such a start.", "Of 161 random states and tops on covered faces, a search twice as long from another seed found one lower by over 0.1 eV for 29 (18%), by 1.12 eV at most, and only a higher one for 25. It found one for 1 of the 2 that had none.", "In 14 random cases with no spin in the narrower cells, VASP's r²SCAN+rVV10 gave the saddles' heights over their two ends within 0.008 eV of this program's on average (1.0% of their mean size), and 0.04 eV at worst."], "outcome": "The top is a saddle that was converged on DFT's forces, with a negative curvature along its mode. DFT relaxations from its two sides gave the structures before and after it. Those could stop at 0.05 eV/Å, so either may be a shelf and no true minimum.", "top_above_the_reactants_eV": {"covered": {"rev-vdW-DF2": 0.07, "r²SCAN+rVV10": 0.02, "optB88-vdW": 0.17, "RPBE": 0.06, "range": "0.15 eV, of values near zero (0.15 eV without RPBE)"}, "clean": {"rev-vdW-DF2": 0.33, "r²SCAN+rVV10": 0.4, "optB88-vdW": 0.28, "RPBE": 0.21}}, "top_above_the_free_molecule_eV": {"covered": {"rev-vdW-DF2": -1.65, "r²SCAN+rVV10": -1.85, "optB88-vdW": -1.38, "RPBE": -0.67, "range": "1.18 eV, 85% of their mean size (0.47 eV without RPBE)", "signs": "agree"}, "clean": {"rev-vdW-DF2": -1.39, "r²SCAN+rVV10": -1.46, "optB88-vdW": -1.25, "RPBE": -0.61}}, "top_above_the_products_eV": {"covered": {"rev-vdW-DF2": 0.48, "r²SCAN+rVV10": 0.49, "optB88-vdW": 0.45, "RPBE": 0.39, "range": "0.10 eV, 22% of their mean size (0.04 eV without RPBE)"}, "clean": {"rev-vdW-DF2": 0.75, "r²SCAN+rVV10": 0.88, "optB88-vdW": 0.56, "RPBE": 0.52}}, "rise_of_the_top_from_the_clean_face_eV": {"rev-vdW-DF2": -0.27, "r²SCAN+rVV10": -0.39, "optB88-vdW": -0.12, "RPBE": -0.06, "range": "0.33 eV, 157% of their mean size (0.27 eV without RPBE)", "signs": "agree"}, "entrance": "PET-MAD pressed the molecule through the layer onto the slab and lifted it off in several ways, and DFT relaxed only the highest point of the lowest one or two, with the height of its centre held and springs that keep its bonds from stretching far, which can raise it. A point whose layer then moved by over 0.8 Å is passed over, so the easiest way in may be lower. It lay 4.1 Å from the slab, and at -0.16 eV against the free molecule in rev-vdW-DF2. So no clear barrier over the gas was seen, but the potential may hide one further in.", "rates": {"about": "By transition-state theory, at kT/h over the highest in free energy of the top and the two sides, with no tunnelling, diffusion or count of equivalent paths. Where two fragments meet, a constant is per site, and is to be multiplied by both coverages. The adsorbate's atoms vibrate harmonically on a rigid slab, with imaginary modes and those under 50 cm⁻¹ raised to that, which understates the entropy of what is loosely bound. They leave out the layer's own vibrations and the entropy of its arrangements.", "°C": [200, 300, 400], "forward": {"rev-vdW-DF2_zero_point_change_to_the_top_eV": -0.05, "rev-vdW-DF2_prefactor_over_the_top_at_300_°C_per_s": "2.5e+12", "log10_rate_constant_per_s": {"rev-vdW-DF2": [12.2, 12.2, 12.3], "r²SCAN+rVV10": [12.7, 12.7, 12.7], "optB88-vdW": [11.1, 11.3, 11.5], "RPBE": [12.3, 12.4, 12.4], "range": [1.6, 1.4, 1.2], "range_without_RPBE": [1.6, 1.4, 1.2]}}, "backward": {"rev-vdW-DF2_zero_point_change_to_the_top_eV": -0.04, "rev-vdW-DF2_prefactor_over_the_top_at_300_°C_per_s": "7.8e+12", "log10_rate_constant_per_s": {"rev-vdW-DF2": [8.1, 9.0, 9.6], "r²SCAN+rVV10": [8.0, 8.9, 9.5], "optB88-vdW": [8.5, 9.3, 9.9], "RPBE": [9.0, 9.8, 10.3], "range": [1.0, 0.9, 0.8], "range_without_RPBE": [0.5, 0.4, 0.4]}}, "from_the_gas": {"about": "Of an ideal gas that is trapped at every collision, and then either leaves or takes this step, on 15 sites a nm². It assumes a free way to where the path begins, which may be a ready hole in the layer, so the real chance may be orders of magnitude lower.", "collisions_per_site_and_s_at_10_Pa": [10000.0, 9300.0, 8600.0], "log10_chance_per_collision_if_the_way_in_is_free": {"rev-vdW-DF2": [0.0, 0.0, 0.0], "r²SCAN+rVV10": [0.0, 0.0, 0.0], "optB88-vdW": [0.0, 0.0, 0.0], "RPBE": [0.0, -0.1, -0.4], "range": [0.0, 0.1, 0.4], "range_without_RPBE": [0.0, 0.0, 0.0]}}}, "in_rev-vdW-DF2": {"apart": {"Si2H6*": "Si to 2 Mo and 2 Si; H to 1 Mo; Si to 1 Mo and 1 Si; H to 1 Si", "H*": "H to 3 Mo", "SiH3SiH2*": "Si to 2 Mo and 1 Si; H to 1 Mo (×2); Si to 2 Mo and 2 Si"}, "along_the_path": {"before": {"eV_against_the_top_on_the_structures_mesh": 0.0, "parting_Si1–H4_Å": 1.81, "bonded": "Si to 2 Mo and 1 Si; H to 1 Mo (×2); H to 1 Si; Si to 2 Mo and 2 Si"}, "top": {"eV_against_the_top_on_the_structures_mesh": 0.0, "parting_Si1–H4_Å": 1.96, "bonded": "Si to 2 Mo and 1 Si; H to 1 Mo (×2); H to 1 Si; Si to 2 Mo and 2 Si"}, "after": {"eV_against_the_top_on_the_structures_mesh": -0.25, "parting_Si1–H4_Å": 3.13, "bonded": "Si to 2 Mo and 2 Si; H to 1 Mo (×2); H to 1 Mo and 1 Si; Si to 2 Mo and 1 Si"}}, "at_the_top": {"bonds_to_the_slab_Å": {"Si1–Si(s)": [2.41], "Si1–Mo(s)": [2.46, 2.57], "H3–Mo(s)": [1.82], "H4–Si(s)": [1.59], "Si5–Mo(s)": [2.61, 2.64], "Si5–Si(s)": [2.72, 2.82], "H8–Mo(s)": [1.83]}, "own_bonds_Å": {"Si1–H2": 1.49, "Si1–H3": 1.71, "Si1–Si5": 2.69, "Si5–H6": 1.5, "Si5–H7": 1.52, "Si5–H8": 1.68}, "bader_charge_e": -0.83, "bader_charges_e": {"Si1": 1.12, "H2": -0.59, "H3": -0.51, "H4": -0.64, "Si5": 1.58, "H6": -0.62, "H7": -0.64, "H8": -0.53}, "work_function_eV": {"the_layer_alone": 5.27, "with_it": 5.0}, "wavenumbers_cm-1": "92 148 183 231 281 321 378 434 470 517 529 605 643 681 755 938 1104 1218 1493 1553 1657 1970 2081 2145", "to_the_nearest_spectators_Å": ["Si5–C(l) 3.72", "H4–C(l) 4.13", "H3–C(l) 4.62"], "structure_Å": "Si1 0.00 0.00 1.54; H2 0.06 -0.14 3.02; H3 1.69 0.23 1.40; H4 0.26 -1.94 1.58; Si5 -2.01 1.79 1.70; H6 -3.09 1.51 2.70; H7 -0.82 2.13 2.59; H8 -2.51 3.36 1.37; Mo(s) -1.52 0.28 -0.37; Mo(s) 1.62 0.45 -0.40; Si(s) 0.05 -1.87 0.01; Mo(s) -2.33 3.28 -0.46; Si(s) -3.96 1.05 -0.04; Si(s) 0.09 2.48 -0.06; C(l) -5.50 3.06 1.60; C(l) -2.34 -5.14 1.59; C(l) 5.49 -2.38 1.61"}}, "doubts": ["Some of these results are doubtful; see the notes after them."], "notes_on_the_results": {"doubts": ["On a rigid slab the saddle has no imaginary mode, so its lowest one is left out of the rates."]}, "run_times": ["a search for a fragment's layers with the learned potential PET-MAD (112 atoms): 2,717 s on 16 vCPUs (AMD EPYC).", "anneals by molecular dynamics, and relaxations with a learned potential, and not DFT (80 atoms): 145 s on one shared H100.", "relaxations with a learned potential, and not DFT (80 atoms): 2 s on one shared H100.", "rev-vdW-DF2 relaxation of a slab in our DFT code, 5 runs (80 atoms): 59 to 198 s each on 16 vCPUs (AMD EPYC, Intel Xeon).", "rev-vdW-DF2 single point on a slab in our DFT code, with a search for lower electronic states, 4 runs (80 to 88 atoms): 67 to 487 s each on 16 vCPUs (AMD EPYC, Intel Xeon).", "a search for a fragment's poses with the learned potential PET-MAD (80 atoms): 496 s on 16 vCPUs (AMD EPYC).", "a search for a step's saddles with the learned potential PET-MAD, 2 runs (80 to 88 atoms): 764 to 943 s each on 16 vCPUs (AMD EPYC).", "a search for a fragment's poses among spectators with the learned potential PET-MAD (88 atoms): 583 s on 16 vCPUs (AMD EPYC).", "rev-vdW-DF2 search for a saddle and its ends in our DFT code, with the learned potential PET-MAD choosing the steps (88 atoms): 739 s on 16 vCPUs (Intel Xeon).", "r²SCAN+rVV10 single point on a slab in our DFT code, with a search for lower electronic states, 2 runs (80 to 88 atoms): 138 to 146 s each on 16 vCPUs (AMD EPYC).", "optB88-vdW single point on a slab in our DFT code, with a search for lower electronic states, 2 runs (80 to 88 atoms): 58 to 63 s each on 16 vCPUs (AMD EPYC).", "RPBE single point on a slab in our DFT code, with a search for lower electronic states, 2 runs (80 to 88 atoms): 67 to 118 s each on 16 vCPUs (Intel Xeon).", "rev-vdW-DF2 force constants of an adsorbate by finite differences in our DFT code, 2 runs (88 atoms): 378 to 803 s each on 16 vCPUs (Intel Xeon)."]}